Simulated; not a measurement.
{"formula": "Sc4NiIn12", "space_group": "Im-3m", "property": "electric field gradients and quadrupole couplings", "method": {"name": "r²SCAN", "program": "dft", "known_error": "In our tests on 74 crystals, 83 quadrupole couplings of various elements lay typically 10% from the measured ones, and within 25% four times in five, though small ones can be far off."}, "notes": ["The gradients are for atoms at rest. Vzz is the tensor's principal value of largest size. A coupling is the size of eQVzz/h, for the isotope's tabulated quadrupole moment Q (Stone, IAEA, INDC(NDS)-0833, 2021). A site's number counts its element's sites in the structure's order.", "Spin–orbit coupling is left out, which can move the gradients at and beside In. In our tests it moved some heavy elements' by next to nothing, and Bi's in Bi₂Se₃ by over half."], "caution": "Some of these results are doubtful; see the notes after them.", "values": {"sites": {"Sc": {"Vzz_1e21_V_per_m2": 1.74, "asymmetry": 0.0, "isotope": "45Sc", "quadrupole_coupling_size_MHz": 9.25, "highest_NQR_line_MHz": 1.98}, "Ni": {"Vzz_1e21_V_per_m2": 0.0}, "In1": {"Vzz_1e21_V_per_m2": 9.45, "asymmetry": 0.0, "Vzz_axis": "along ⟨100⟩", "isotope": "115In", "quadrupole_coupling_size_MHz": 176, "highest_NQR_line_MHz": 29.4}, "In2": {"Vzz_1e21_V_per_m2": -2.08, "asymmetry": 0.0, "Vzz_axis": "along ⟨100⟩ (towards a neighbouring Ni)", "isotope": "115In", "quadrupole_coupling_size_MHz": 38.8, "highest_NQR_line_MHz": 6.47}}}, "structure": {"cell": {"a": 9.098}, "sites": [["Sc", "8c", 0.25, 0.25, 0.25], ["Ni", "2a", 0, 0, 0], ["In", "12d", 0.25, 0, 0.5], ["In", "12e", 0.2748, 0, 0]], "relaxed_in": "r²SCAN", "starting_structure": "a guess, made by putting other elements into a known structure and scaling its cell"}, "ground_state": {"method": "r²SCAN", "program": "dft", "energy_above_hull_meV_per_atom": 62, "magnetic_order": "none"}, "notes_on_the_results": {"notes": ["At In2, a coarser mesh of k-points changes the gradient by 7%.", "By Löwdin's projections, In1's p orbital along the axis of Vzz holds 0.60 electrons, and the two across it 0.78 each on average; In2's p orbital along the axis of Vzz holds 0.71 electrons, and the two across it 0.76 each on average. These counts move charge from anions to cations, so they compare only between sites with like neighbours, and to about 0.03 electron. In our tests an imbalance of under 0.2 electron followed the gradient poorly.", "At Sc, a coarser mesh of k-points may change the gradient by up to a quarter, or by 0.04 × 10²¹ V/m² where it is small."]}, "run_times": {"this_property": ["r²SCAN single point with electric field gradients (17 atoms, 8×8×8 k-mesh): 14 s on 16 vCPUs (Intel Xeon).", "r²SCAN single point with electric field gradients (17 atoms, 7×7×7 k-mesh): 15 s on 4 vCPUs (AMD EPYC).", "r²SCAN single point (17 atoms, 9×9×9 k-mesh): 28 s on 16 vCPUs (Intel Xeon).", "Together these used 12 vCPU-minutes."]}}